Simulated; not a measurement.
{"formula": "Ba2SrIn2", "space_group": "P-3m1", "property": "plasma frequency and Fermi velocity", "method": {"name": "r²SCAN", "program": "The DFT code and BoltzTraP2 26.3.1", "known_error": "In our tests on 28 metals, its plasma frequencies missed the measured ones by 13% in the median and were mostly too high, most of all in the magnets Fe and FeSn, at 1.7 and 2.6 times the measured."}, "notes": ["BoltzTraP2 interpolated the bands from 2206 irreducible k-points. The sums over the Fermi surface are at 300 K, without spin–orbit coupling. The plasma frequency is Drude's, unscreened. All electrons are taken to have one mean free path λ, which isn't calculated. Correlations that make electrons heavier are left out.", "These are the figures of the magnetic order that is given, and can change much with that order."], "caution": "Some of these results are doubtful; see the notes after them.", "structure": {"cell": {"a": 5.759, "c": 7.502}, "sites": [["Ba", "2d", "1/3", "2/3", 0.3382], ["Sr", "1a", 0, 0, 0], ["In", "2d", "1/3", "2/3", 0.8607]], "relaxed_in": "r²SCAN", "starting_structure": "a calculated one from the Alexandria database"}, "values": {"plasma_frequency_eV": 0.95, "rms_fermi_velocity_1e5_m_per_s": 2.72, "resistivity_times_mean_free_path_1e-16_ohm_m2": 172, "lowest_plasma_frequency_eV": 0.92, "highest_plasma_frequency_eV": 0.96, "resistivity_times_mean_free_path_along_best_axis_1e-16_ohm_m2": 167, "resistivity_times_mean_free_path_along_worst_axis_1e-16_ohm_m2": 185}, "ground_state": {"method": "r²SCAN", "program": "dft", "energy_above_hull_meV_per_atom": 54, "magnetic_order": "antiferromagnetic"}, "notes_on_the_results": {"notes": ["The plasma frequency is 0.96 eV in the ab plane and 0.92 along c, with a root mean square of 0.95. On their own k-mesh, these sums have 0.20 states per eV and atom at the Fermi level.", "The resistivity times λ is 167 × 10⁻¹⁶ Ω m² in the ab plane and 185 along c, with a harmonic mean of 172.", "In this method it has few carriers, whose number rests on a slight overlap of the bands, so these figures are only rough.", "The remaining notes are on the crystal's structure and ground state.", "Another structure of this formula, one from Alexandria in space group C2/m, lies 33 meV per atom below the crystal.", "Only some starts reach its moments, and DFT often gives such a metal moments that the real one lacks, so this one's may not be real."]}, "run_times": {"this_property": ["r²SCAN single point with band energies, 10 runs (5 atoms, 525 k-points, spin-polarised): from 23 s (bands at 131 k-points) to 57 s (bands at 1,103 k-points) on 16 vCPUs, summing to 5.8 min.", "BoltzTraP2, band interpolation and Boltzmann transport, 5 runs (5 atoms, 8 bands): from 3 s (131 irreducible k-points) to 30 s (2,206 irreducible k-points) on 4 vCPUs (AMD EPYC), summing to 49 s.", "Together these used 97 vCPU-minutes."]}}